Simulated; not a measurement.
{"formula": "FeS", "space_group": "P4/nmm", "property": "a calculation that gave no result", "of": {"calculation": "the electrons' response", "settings": {"functional": "hse06"}}, "method": {"name": "the electrons' response in HSE06, for the crystal as relaxed in r²SCAN+rVV10", "program": "dft"}, "notes": ["The remaining notes are on the crystal's structure and ground state.", "In square sheets of Fe in tetrahedra, r²SCAN gives moments that are too large, and often a gap. Real crystals with such sheets are mostly metals, with smaller moments or, as in FeSe and LiFeAs, no magnetic order.", "r²SCAN+rVV10 can choose the wrong magnetic order, or give one to a crystal that really has none."], "caution": "The crystal's structure or ground state is in some doubt; see the notes after the results.", "structure": {"origin_choice": 2, "cell": {"a": 3.824, "c": 5.024}, "sites": [["Fe", "2a", 0.75, 0.25, 0], ["S", "2c", 0.25, 0.25, 0.2506]], "relaxed_in": "r²SCAN+rVV10", "starting_structure": "a measured one from the Crystallography Open Database"}, "ground_state": {"method": "r²SCAN+rVV10", "program": "dft", "energy_above_hull_meV_per_atom": 0, "magnetic_order": "antiferromagnetic"}, "notes_on_the_results": {"notes": ["The electrons, or their response, did not reach self-consistency.", "The remaining notes are on the crystal's structure and ground state.", "Its volume ends 8% larger than in the measured structure from which it began, which is beyond the usual error.", "Only estimates put some other structures of this formula higher, so one may still be lower. They rest partly on stored DFT results in the DFT code's r²SCAN, shifted by a fit to the scale of the DFT code's r²SCAN+rVV10, and partly on structures that a learned potential relaxed, and DFT didn't.", "In its magnetic order, a distortion strains the crystal by up to 2.0%, which is averaged out in the structure that is given."]}, "run_times": {"this_calculation": ["HSE06 single point (8 atoms, 72 k-points, spin-polarised): 19 min on 16 vCPUs (AMD EPYC).", "HSE06 DFPT permittivity and Born charges with their ground state, stopped by an error, 2 runs (8 atoms, 72 k-points, spin-polarised): 43 to 44 min each on 32 vCPUs (AMD EPYC).", "Together these used 51 vCPU-hours."]}}